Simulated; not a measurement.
{"formula": "K2SbF5", "space_group": "Cmcm", "property": "dielectric response", "method": {"name": "r²SCAN perturbation theory, at 0 K", "program": "dft", "known_error": "In our tests against measurements, in r²SCAN, electronic permittivities of main-group and closed-shell compounds were typically 4% too high (65 crystals), and static ones under 20 were 4% off (85, mostly measured at room temperature)."}, "notes": ["The indices and the reflectance, at normal incidence, hold well below the gap and above the vibrations, and the polarisability is by Clausius and Mossotti's relation. A single permittivity is a mean over directions, and the single index and the reflectance follow from the mean electronic permittivity. The principal indices are listed lowest first, and the birefringence is their spread.", "Tensors have x along a and y in the plane of a and b, and a Born tensor is that of the atom at its site's listed position, with a row for each direction of the field. An element's sites are numbered in the structure's order.", "The listed frequencies are harmonic, at Γ and transverse, with each degenerate set given once, and a negative one is imaginary. Stability away from Γ wasn't calculated.", "The values leave out spin–orbit coupling.", "The remaining notes are on the crystal's structure and ground state.", "The gap of a halide in r²SCAN is typically 25 to 35% too narrow, by our tests."], "caution": "Some of these results are doubtful; see the notes after them.", "structure": {"cell": {"a": 6.225, "b": 13.275, "c": 6.55}, "sites": [["K", "4c", 0, 0.0612, 0.25], ["K", "4c", 0, 0.7441, 0.25], ["Sb", "4c", 0, 0.411, 0.25], ["F", "4c", 0, 0.2635, 0.25], ["F", "16h", 0.238, 0.381, 0.0337]], "relaxed_in": "r²SCAN", "starting_structure": "a measured one from the Crystallography Open Database"}, "values": {"static_permittivity": 7.45, "electronic_permittivity": 2.29, "ionic_permittivity": 5.16, "refractive_index": 1.51, "principal_refractive_indices": [1.478, 1.522, 1.539], "birefringence": 0.061, "reflectance_below_the_gap": 0.042, "electronic_polarisability_Å3_per_formula_unit": 9.71, "static_permittivity_tensor": [[8.08, 0, 0], [0, 6.3, 0], [0, 0, 7.96]], "electronic_permittivity_tensor": [[2.32, 0, 0], [0, 2.18, 0], [0, 0, 2.37]], "born_charges_e": [{"site": "K1", "mean": 1.28, "tensor": [[1.4, 0, 0], [0, 1.16, 0], [0, 0, 1.28]]}, {"site": "K2", "mean": 1.2, "tensor": [[1.19, 0, 0], [0, 1.23, 0], [0, 0, 1.18]]}, {"site": "Sb", "mean": 3.28, "tensor": [[3.54, 0, 0], [0, 2.59, 0], [0, 0, 3.72]]}, {"site": "F1", "mean": -1.03, "tensor": [[-0.71, 0, 0], [0, -1.67, 0], [0, 0, -0.69]]}, {"site": "F2", "mean": -1.18, "tensor": [[-1.35, 0.29, 0.6], [0.19, -0.83, -0.09], [0.66, -0.22, -1.37]]}], "infrared_active_frequencies_cm-1": [40, 84, 89, 106, 112, 136, 136, 139, 155, 168, 218, 243, 280, 291, 365, 374, 452, 536], "permittivity_that_each_adds": [0.18, 0.62, 0.64, 0.95, 0.04, 0.15, 0.57, 0.07, 0.3, 0.16, 0.01, 0.25, 0.16, 0.17, 0.44, 0.36, 0.0, 0.09], "other_optical_frequencies_cm-1": [-27, 39, 43, 52, 65, 68, 89, 97, 107, 108, 117, 128, 143, 155, 178, 185, 200, 205, 281, 304, 307, 360, 386, 389, 390, 421, 552], "highest_polar_longitudinal_frequency_cm-1": 571}, "ground_state": {"method": "r²SCAN", "program": "dft", "energy_above_hull_meV_per_atom": 0, "magnetic_order": "none"}, "notes_on_the_results": {"notes": ["Of the 5.16 that the ions add to the mean permittivity, 0.95 comes from the vibration at 106 cm⁻¹ (kinetic energy 75% K, 13% F and 12% Sb), 0.64 from that at 89 cm⁻¹ (78% K, 11% Sb and 10% F) and 0.62 from that at 84 cm⁻¹ (55% K and 45% F).", "The lowest optical vibration's kinetic energy is 80% F and 20% K, and the highest one's 86% F and 14% Sb.", "The lowest frequency is too near zero to tell whether the crystal would distort, since for such a vibration a real one under 28 cm⁻¹ can't be told from an imaginary one.", "By site, the lowest vibration's kinetic energy is 54% F2, 26% F1 and 11% K1.", "The structure's symmetry forbids piezoelectricity."]}, "run_times": {"this_property": ["r²SCAN DFPT Γ-point phonons, permittivity and Born charges with their ground state (16 atoms, 36 k-points, further k-points of its own for the field's response): 29 s on 16 vCPUs (AMD EPYC)."]}}